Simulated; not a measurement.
{"formula": "RbPbSb", "space_group": "P6_3mc", "property": "effective masses", "method": {"name": "r²SCAN+rVV10 without spin–orbit coupling or phonons, as the bare bands' conductivity masses, averaged over each edge's carriers at 300 K", "program": "The DFT code and BoltzTraP2 26.3.1", "known_error": "In our tests on two lead chalcogenides, of whose gaps spin–orbit coupling takes much, masses without it were about four times the measured ones or more."}, "notes": ["A carrier's mass is the harmonic mean over directions.", "The distance to the next band is the least at one k-point, among the states within 0.1 eV of the edge.", "Coordinates of k are in the reciprocal axes of the conventional cell.", "The remaining notes are on the crystal's structure and ground state.", "The ground state's two gaps alone don't show whether spin–orbit coupling has inverted the bands.", "Without spin–orbit coupling, the gap in r²SCAN+rVV10 of a compound of Pb, Bi or Po can be far wider than the real one, as it is in PbTe and Bi₂Te₃.", "With spin–orbit coupling a gap in r²SCAN+rVV10 is usually too narrow, unless the bands are inverted, so it needn't be nearer the real one than the gap without."], "caution": "Some of these results are doubtful; see the notes after them.", "structure": {"cell": {"a": 4.569, "c": 13.174}, "sites": [["Rb", "2b", "1/3", "2/3", 0], ["Pb", "2a", 0, 0, 0.2063], ["Sb", "2b", "1/3", "2/3", 0.315]], "relaxed_in": "r²SCAN+rVV10", "starting_structure": "a calculated one, made by putting other elements into a structure from the Materials Project or the Crystallography Open Database and relaxing it with the learned potential PET-OMat"}, "values": {"electron_mass_mₑ": 0.33, "electron_masses_by_direction_mₑ": {"in the ab plane": 0.25, "along c": 0.8}, "electron_density_of_states_mass_mₑ": 0.54, "effective_density_of_conduction_states_at_300_K_per_cm3": 9.9e+18, "conduction_bottom_at": "Γ", "distance_to_the_next_conduction_band_eV": 0.03, "hole_mass_mₑ": 0.36, "hole_masses_by_direction_mₑ": {"in the ab plane": 0.44, "along c": 0.27}, "hole_density_of_states_mass_mₑ": 1.2, "effective_density_of_valence_states_at_300_K_per_cm3": 3.2e+19, "valence_top_at": "near k = (0.06, 0.04, 0)", "distance_to_the_next_valence_band_eV": 0.49}, "ground_state": {"method": "r²SCAN+rVV10", "program": "dft", "energy_above_hull_meV_per_atom": 0, "magnetic_order": "none"}, "notes_on_the_results": {"notes": ["Spin–orbit coupling, which is left out, takes much of HSE06's gap, so the real masses may be far from these, and even several times lighter.", "Spin–orbit coupling may invert these bands, which would make these masses false."]}, "run_times": {"this_property": ["r²SCAN+rVV10 single point with band energies, 3 runs (6 atoms, 147 k-points): from 7 s (bands at 1 k-point) to 12 s (bands at 50 k-points) on 4 vCPUs (AMD EPYC), summing to 30 s.", "r²SCAN+rVV10 single point with band energies, 4 runs (6 atoms, 147 k-points): from 7 s (bands at 118 k-points) to 14 s (bands at 320 k-points) on 16 vCPUs, summing to 48 s.", "BoltzTraP2, band interpolation and Boltzmann transport (6 atoms, 3 bands, 367 irreducible k-points): 22 s on 4 vCPUs (Intel Xeon).", "Together these used 16 vCPU-minutes."]}}